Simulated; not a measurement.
{"title": "Diffusion of Zr through Ni₃Si, by Ni vacancies", "series": ["Guests in Ni₃Si, on the Ni site", "Zr in silicides, on a metal's site"], "method": "Plane-wave PAW DFT in our DFT code, in a neutral periodic cell of the ideal crystal, of fixed size, at 0 K, with no zero-point energy or spin–orbit coupling. The learned potential PET-MAD-S 1.6 proposed starting structures, and gives none of the values. r²SCAN relaxed them with quicker settings: a 2×2×2 k-mesh, a smearing of 0.2 eV, coarser grids, larger cores for a host's late metals, and plane waves that fade out around 390 eV. r²SCAN's energies are single points at those structures, on a 7×7×7 mesh (interpolated from a coarser one) with that cutoff at 510 eV and a search for lower electronic and magnetic states, and are extrapolated from a smearing of 0.1 eV to none. PBEsol, RPBE and optB86b-vdW gave single points on the coarse mesh, with spin only where r²SCAN has moments and with those structures stretched to each one's own lattice, and take r²SCAN's correction for the mesh.", "search": "The potential found 7 forms and tried 31 paths between them. r²SCAN then made 8 relaxations, screened the saddles that could matter by single points, and made 5 climbing-image elastic bands, from bent starts. No saddle's vibrations were calculated. The search allows one vacancy, within 4.5 Å of the guest, and at most one host atom on a wrong site, so it leaves out clusters of vacancies. This is diffusion through the perfect lattice, while in a real film grain boundaries are often much faster.", "definitions": "The migration barrier is the highest saddle of the lowest path found on which the guest can travel without end, over the defect's lowest form. The pair has to travel as a whole, so the vacancy must also get round the guest, or leave it and come back. A binding energy is positive where the two attract. The activation energies are the highest saddle over the lone guest on its site, with and without the cost of making the vacancy, and hold at low temperature while few guests are paired. But where a vacancy costs less than the binding energy, most guests on these sites are paired in equilibrium, so the one with equilibrium vacancies counts from the pair, and equals the migration barrier. Clusters aren't allowed for. A guest that prefers another sort of site has to pay that difference too. A removed host atom goes to a reservoir at either of two limits. Each is where the host meets that pure element (face-centred cubic Ni; diamond-cubic Si) or, if that comes first, where the other element's vacancies cost nothing. Each method has its own limits, which are named as in r²SCAN. These are outer bounds, which ignore antisites, the host's other compounds and any that the guest would form. A relaxation volume is by how much the defect would swell a free crystal, and directions are on the conventional cell's three axes.", "known_errors": "Against measurements, the main method's activation energies with equilibrium vacancies, taken at a pure element's chemical potential or midway between the two and not at these records' narrower limits, were 51% off on average (2.25 eV, and at worst 101% too high, for Mo in MoSi₂) for 10 cases in TiC, ZrC, NbC, NiAl, MoSi₂, TiSi₂, CoSi₂ and TiN, and 9 were too high. That misses our mark for the values. The other functionals erred alike. The cell's size and the search's limits explain a part. The rest, which wasn't tested, is probably that real samples are off stoichiometry, and diffuse by clusters of defects or along boundaries. So diffusion in a real film may be many decades faster. The barrier wasn't checked apart from the other terms. In tests, a final mesh 1.6 times as dense moved 9 barriers by 0.01 eV on average (0.4% of their size, and 0.03 eV at most), and 21 vacancies' formation energies by 0.03 eV on average (1.4% of their size, and 0.13 eV at most). Cells of twice the size moved 14 barriers by 0.09 eV on average (3.0% of their size, and 0.39 eV at most), and 12 vacancies' formation energies by 0.07 eV on average (2.3% of their size, and 0.29 eV at most). VASP in our DFT code's place moved 7 barriers by 0.01 eV on average (0.3% of their size, and 0.02 eV at most), and 4 vacancies' formation energies by 0.01 eV on average (0.3% of their size, and 0.02 eV at most). The search can miss a lower path or form. Of 53 routes that a test searched again, twice as hard and with other potentials, 4 ended with a saddle or a resting form over 0.1 eV lower, and 2 with one that much higher, by up to 23% of the barrier. Binding energies are less sure in proportion. The denser mesh moved 7 of them by 0.03 eV on average (9% of their size, and 0.06 eV at most), and the larger cells moved 10 by 0.04 eV (10%, and 0.14 eV at most).", "host": {"name": "Ni₃Si", "structure": "Cu₃Au type", "space_group": "Pm-3m (221)", "r²SCAN lattice constants, Å": [3.464, 3.464, 3.464], "r²SCAN bulk modulus, GPa": 240, "supercell": "108 sites, at least 10.39 Å from their images", "formation energy, eV per atom": {"r²SCAN": -0.43, "PBEsol": -0.53, "RPBE": -0.43, "optB86b-vdW": -0.45}, "r²SCAN mean Bader charges, e": {"Ni": -0.16, "Si": 0.47}, "r²SCAN chemical potentials, in eV from the pure elements'": {"Ni-rich": {"Ni": 0.0, "Si": -1.74}, "Si-rich": {"Ni": -0.58, "Si": 0.0}}}, "values": {"migration barrier, eV": {"r²SCAN": 1.41, "PBEsol": 1.37, "RPBE": 1.11, "optB86b-vdW": 1.21}, "vacancy's formation energy, eV": {"against pure Ni": {"r²SCAN": 1.57, "PBEsol": 1.7, "RPBE": 1.43, "optB86b-vdW": 1.56}, "Ni-rich": {"r²SCAN": 1.57, "PBEsol": 1.7, "RPBE": 1.43, "optB86b-vdW": 1.56}, "Si-rich": {"r²SCAN": 0.99, "PBEsol": 1.0, "RPBE": 0.86, "optB86b-vdW": 0.96}}, "activation energy with equilibrium vacancies, eV": {"Ni-rich": {"r²SCAN": 2.23, "PBEsol": 2.37, "RPBE": 1.93, "optB86b-vdW": 2.12}, "Si-rich": {"r²SCAN": 1.65, "PBEsol": 1.66, "RPBE": 1.36, "optB86b-vdW": 1.52}}, "binding energy of the lowest pair, eV": {"r²SCAN": 0.75, "PBEsol": 0.7, "RPBE": 0.62, "optB86b-vdW": 0.65}, "activation energy at a fixed concentration of vacancies, eV": {"r²SCAN": 0.67, "PBEsol": 0.67, "RPBE": 0.49, "optB86b-vdW": 0.56}, "r²SCAN binding energy of a pair 4.24 Å apart, partly with the quicker settings, eV": 0.05, "the path's highest hop that moves the guest": {"in which": "an atom of Ni moves 2.41 Å and the guest moves 1.78 Å", "its top over the lowest pair, eV": {"r²SCAN": 1.41, "PBEsol": 1.37, "RPBE": 1.11, "optB86b-vdW": 1.21}}, "directions": "That barrier is for travel in all three dimensions.", "agreement": "r²SCAN, PBEsol, RPBE and optB86b-vdW put the migration barrier from 1.11 to 1.41 eV, a spread of 21% of r²SCAN's value."}, "rates": {"about": "Each is log₁₀ of a rate in s⁻¹, as ν exp(−E/kT) with that functional's energy. ν is 3.3 THz, the frequency in a sine-shaped well of the limiting hop's r²SCAN height, length and mass. That leaves out the entropy and the number of equivalent hops, which can add two or more decades, and an error of 0.1 eV is 0.75 decades at 400 °C.", "one pair's passages over the highest saddle": {"100 °C": {"r²SCAN": -6.6, "PBEsol": -6.0, "RPBE": -2.5, "optB86b-vdW": -3.9}, "400 °C": {"r²SCAN": 1.9, "PBEsol": 2.3, "RPBE": 4.2, "optB86b-vdW": 3.4}, "800 °C": {"r²SCAN": 5.9, "PBEsol": 6.1, "RPBE": 7.3, "optB86b-vdW": 6.8}}}, "the lowest form, in r²SCAN": {"form": "The guest is on a site of Ni, 0.65 Å from its centre. Empty site: Ni (1.8 Å from the guest).", "guest's nearest atoms' distances, Å": {"Ni": [2.41, 2.41, 2.57, 2.67, 2.78, 2.78, 2.89, 2.95, 2.98], "Si": [2.59, 2.59, 2.89, 2.89]}, "guest's Bader charge, e": 1.57, "guest's Bader volume, Å³": 12.3, "guest's moment, μB": 0.0, "relaxation volume, Å³": 8.9, "atoms around the guest (x y z from it, Å)": "Ni -1.89 0.52 1.40; Ni 1.89 0.52 1.40; Ni 0.00 2.21 1.30; Si -2.04 -1.49 -0.59; Si 2.04 -1.49 -0.59; Ni 0.00 -1.32 -2.32; Ni -1.72 0.40 -2.14; Ni 1.72 0.40 -2.14; Ni 0.00 -2.85 -0.48; Si 1.78 2.23 -0.44; Si -1.78 2.23 -0.44; Ni 0.00 2.12 -2.05; Ni 0.00 0.37 2.95; Ni -3.44 0.45 -0.46; Ni 3.44 0.45 -0.46"}, "the highest saddle, in r²SCAN": {"on a hop in which": "an atom of Ni moves 2.41 Å and the guest moves 1.78 Å", "guest's nearest atoms' distances, Å": {"Ni": [2.5, 2.5, 2.55, 2.58, 2.62, 2.62, 2.68, 2.7, 3.01], "Si": [2.63, 2.63, 2.76, 2.76]}, "guest's Bader charge, e": 1.52, "guest's Bader volume, Å³": 11.7, "guest's moment, μB": 0.0, "relaxation volume, Å³": 12.0, "atoms around the guest (x y z from it, Å)": "Ni 0.26 -1.90 1.61; Ni 0.26 1.89 1.61; Ni 1.89 0.00 1.72; Ni -1.55 0.00 -2.06; Ni 0.20 1.75 -1.93; Ni 0.20 -1.75 -1.93; Si -1.68 2.01 -0.25; Si -1.68 -2.01 -0.26; Ni -0.92 0.00 2.51; Ni 1.94 0.00 -1.87; Si 2.04 1.84 -0.17; Si 2.04 -1.85 -0.17; Ni -3.01 0.00 -0.16; Ni 0.22 3.45 -0.21; Ni 0.22 -3.46 -0.21"}, "path": {"about": "Energies here are r²SCAN's with the quicker settings, over form A, which is the lowest with the final ones. These hops can be repeated without end, and each round advances the guest by 3.46 Å along [0 0 1] on average.", "forms": {"A": {"energy, eV": 0.0, "form": "The guest is on a site of Ni, 0.65 Å from its centre. Empty site: Ni (1.8 Å from the guest)."}, "B": {"energy, eV": 0.75, "form": "The guest is on a site of Ni, 0.06 Å from its centre. Empty site: Ni (3.5 Å from the guest)."}, "C": {"energy, eV": 0.78, "form": "The guest is on a site of Ni, 0.03 Å from its centre. Empty site: Ni (3.4 Å from the guest)."}}, "hops": [{"from": "A", "to": "B", "in which": "an atom of Ni moves 2.23 Å", "top, eV": 1.36}, {"from": "B", "to": "A", "in which": "an atom of Ni moves 2.23 Å", "top, eV": 1.36}, {"from": "A", "to": "C", "in which": "an atom of Ni moves 2.41 Å and the guest moves 1.78 Å", "top, eV": 1.42}, {"from": "C", "to": "A", "in which": "an atom of Ni moves 2.41 Å and the guest moves 1.78 Å", "top, eV": 1.42}]}, "run_times": ["r²SCAN relaxation of the perfect supercell, in our DFT code (108 atoms): 38 s on 16 vCPUs (AMD EPYC).", "r²SCAN single points at the full cutoff, on the fine mesh with a search for lower electronic states, and on the coarse mesh, in our DFT code, 7 runs (107 to 108 atoms): 43 to 80 s each on one H100.", "single points in PBEsol, RPBE, optB86b-vdW, in our DFT code, 4 runs (107 to 108 atoms): 14 to 31 s each on one H100.", "relaxations of a reference crystal or molecule in each functional, in our DFT code, 8 runs (1 to 8 atoms): 6 to 20 s each on 8 vCPUs (AMD EPYC).", "a search for forms and paths with the learned potential PET-MAD-S 1.6, which only proposes structures (107 atoms): 310 s on 8 vCPUs (Intel Xeon).", "a stretch of the search for the lowest path, which is many r²SCAN relaxations and elastic bands, in our DFT code (107 atoms): 89 s on one H100.", "a search for single sites' forms with the learned potential PET-MAD-S 1.6, which only proposes structures, 2 runs (107 to 108 atoms): 84 to 270 s each on 4 vCPUs (AMD EPYC, Intel Xeon).", "r²SCAN relaxations of one site, in our DFT code, 2 runs (107 to 108 atoms): 80 to 102 s each on 8 vCPUs (AMD EPYC, AMD EPYC 9755)."]}